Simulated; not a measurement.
{"formula": "GaAl2Sb3", "space_group": "Cc", "property": "point defect", "of": {"defect": "Si on Ga's site"}, "method": {"name": "HSE06 supercell at one k-point, with the atoms held where r²SCAN+rVV10 left them after a search in PBEsol, and corrected for its size", "program": "VASP 6.6.1, with our DFT code for the band gap and the permittivities, and pydefect 0.10.1 for the correction", "known_error": "Twenty donors' levels were 0.13 eV from measured ones on average, but the eight deeper than 0.1 eV were 0.3 off and the worst 1.2."}, "notes": ["Charges from +1 to −1 were calculated, in a supercell of 48 atoms whose images lie 11.5 Å apart. There, at one mean-value k-point, away from Γ, VASP relaxed nine defect structures with PBEsol, and then, with r²SCAN+rVV10, the best at each charge that the defect held. A relaxation stops, often at its first step in the second functional, once it is predicted to gain under 4 meV more in the first or 8 meV in the second, and that gain is counted. One that runs out of steps may have up to 50 meV left. The size correction (after Kumagai and Oba) uses a static permittivity of 12.7 to 12.8 by axis.", "Only the nearest neighbours are listed, so longer bonds may be left out.", "The remaining notes are on the crystal's structure and ground state.", "The gap in r²SCAN+rVV10 is typically 20 to 30% too narrow, by our tests.", "With spin–orbit coupling a gap in r²SCAN+rVV10 is usually too narrow, so it needn't be nearer the real one than the gap without."], "caution": "Some of these results are doubtful; see the notes after them.", "structure": {"cell": {"a": 7.518, "b": 13.024, "c": 7.519, "beta": 109.38}, "sites": [["Ga", "4a", 0, 0.0828, 0], ["Al", "4a", -0.0003, 0.2496, 0.5], ["Al", "4a", 0.0005, 0.4165, 1.0003], ["Sb", "4a", 0.1244, 0.0826, 0.3736], ["Sb", "4a", 0.1244, 0.2489, 0.8752], ["Sb", "4a", 0.1266, 0.4166, 0.3756]], "relaxed_in": "r²SCAN+rVV10", "starting_structure": "a calculated one from the Alexandria database"}, "values": {"host_band_gap_eV": 1.58, "stable_charges": [1, 0, -1], "transition_levels": [{"charges": "+1/0", "above_valence_band_eV": null, "below_conduction_band_eV": null}, {"charges": "0/-1", "above_valence_band_eV": null, "below_conduction_band_eV": null}]}, "ground_state": {"method": "r²SCAN+rVV10", "program": "our DFT code", "energy_above_hull_meV_per_atom": 3, "magnetic_order": "none"}, "notes_on_the_results": {"notes": ["VASP then ran HSE06 on three of the defect's structures and on the perfect cell, with the atoms held. Those are the states that were stable in r²SCAN or might become so, and the hybrid hasn't tested any other charge. The valence-band top is the perfect cell's highest level, moved by r²SCAN's step from its k-point to the true top, and the gap of 1.6 eV is HSE06's by our DFT code. These values leave out spin–orbit coupling, which narrows the ground state's gap by 0.21 eV.", "A carrier is widely spread in the hybrid. In so small a cell its exchange with itself and the size correction then make its level too deep, so that isn't settled.", "As the Fermi level rises through the gap, the defect's charge goes from +1 to 0, then −1. (+1/0) isn't settled, and came out 1.45 eV above the valence-band top and 0.13 eV below the conduction-band bottom. (0/−1) isn't settled, and came out 1.46 eV above the valence-band top and 0.12 eV below the conduction-band bottom.", "Counting from the valence-band top, the study from r²SCAN+rVV10's energies, in the same gap, has (+1/−1) at 1.34 eV.", "At a charge of +1, it has 4 Sb at 2.61 Å, where Ga had 4 Sb at 2.65 Å. At a charge of 0, with one unpaired electron and 48% of the atoms' spin on one Si and one Sb, it has 4 Sb at 2.64 to 2.69 Å, where Ga had 4 Sb at 2.65 Å. At a charge of −1, it has 3 Sb at 2.65 Å and 3 Al at 3.03 to 3.14 Å, where Ga had 4 Sb at 2.65 Å (of which 1 Sb is now 4.05 Å away), and lies 1.7 Å off the site.", "At a charge of 0 a carrier has a wide orbital, which in so small a cell gains up to 0.09 eV too much by exchange with itself, so it may be bound that much less."]}, "run_times": {"this_property": ["Our DFT code, r²SCAN single point, 2 runs (12 atoms): 10 s (3×3×3 k-mesh) and 43 s (5×5×5 k-mesh) on 4 vCPUs.", "Our DFT code, r²SCAN single point with band energies (12 atoms, 3×3×3 k-mesh, bands at 76 k-points): 12 s on 16 vCPUs (Intel Xeon).", "Our DFT code, r²SCAN single point with band energies, 4 runs (12 atoms): from 11 s (3×3×3 k-mesh, bands at 9 k-points) to 20 s (4×4×4 k-mesh, bands at 4 k-points) on 4 vCPUs (AMD EPYC), summing to 67 s.", "Our DFT code, HSE06 single point with band energies (12 atoms, 36 k-points, bands at 2 k-points): 2.2 min on 16 vCPUs (AMD EPYC).", "Our DFT code, r²SCAN DFPT Γ-point phonons, permittivity and Born charges with their ground state (12 atoms, 4×4×4 k-mesh, 6×6×6 k-mesh for the density and further k-points of its own for the field's response): 4.3 min on 16 vCPUs (AMD EPYC).", "pydefect, finite-size charge corrections, 10 runs: 1 to 4 s each on 4 vCPUs (Intel Xeon), summing to 22 s.", "Its runs, timed or not, include those on the perfect crystal, and the semilocal search for the defect's structures."]}}